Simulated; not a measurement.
{"formula": "Zn2PtO4", "space_group": "P4_322", "property": "refractive index and optical absorption", "method": {"name": "r²SCAN by independent particles, moved to HSE06's gap, without excitons, local fields, phonons or spin–orbit coupling", "program": "dft", "known_error": "In our tests on 54 crystals with direct gaps over 1.2 eV, it missed the refractive index measured below the gap by 3% on average, while Abbe numbers were about a quarter too high, and absorption near the edge was often only half the measured."}, "notes": ["If p, d or f levels of Pt form a band edge, spin–orbit coupling mixes them, which can brighten a weak or forbidden transition, though not one that parity forbids.", "If this gap lies between the filled and the empty d levels of Pt, excitations within that shell can absorb light far below it.", "The onsets share the error of HSE06's gap. We have no test on such crystals, and in our tests on nine compounds of Pd, Pt or Ir without moments, none an oxide, fluoride or chloride, HSE06 missed the measured gap by 0.3 eV on average, either way.", "The remaining notes are on the crystal's structure and ground state.", "The gap of an oxide of Zn, Cd, In or tetravalent Sn in r²SCAN is often half the real one."], "structure": {"cell": {"a": 6.051, "c": 8.512}, "sites": [["Zn", "4a", 0, 0.2298, 0], ["Zn", "4c", 0.2529, 0.2529, 0.625], ["Pt", "4b", 0.5, 0.2449, 0], ["O", "8d", 0.0148, 0.2609, 0.2442], ["O", "8d", 0.2554, 0.4775, 0.013]], "relaxed_in": "r²SCAN", "starting_structure": "a guess, made by putting other elements into another crystal's structure, and relaxing or resizing it with learned potentials"}, "values": {"refractive_index_at_long_wavelengths": 2.26, "electronic_permittivity": 5.1, "refractive_index_at_589_nm": 2.34, "refractive_index_at_589_nm_by_polarisation": {"across c": 2.34, "along c": 2.35}, "birefringence_at_long_wavelengths": 0.009, "birefringence_at_589_nm": 0.016, "abbe_number": 19, "onset_of_direct_absorption_at_1_per_μm_eV": 3.79, "onset_above_band_gap_eV": 0.28, "onset_of_direct_absorption_at_10_per_μm_eV": 4.07, "direct_absorption_at_589_nm_per_μm": 0, "efficiency_of_an_ideal_solar_cell_0.5_μm_thick_by_direct_absorption_percent": 0.5}, "ground_state": {"method": "r²SCAN", "program": "dft", "energy_above_hull_meV_per_atom": 0, "magnetic_order": "none"}, "notes_on_the_results": {"notes": ["Every transition is moved up by 1.33 eV, which makes the least direct gap 3.53 eV, as in HSE06. That is also its band gap, to within 0.02 eV.", "The transition across r²SCAN's least direct gap, at A, is weak: its Kane energy 2|p|²/m is 0.04 eV, as a mean over polarisations (0.05 across c and 0.01 along c). Several states lie at each end, and the Kane energy is summed over those at one end. The first transition at that point whose mean Kane energy is 1 eV or more lies 1.40 eV higher.", "The polarisations' onsets lie close together: their spread, from where one reaches 1 per μm to where all do, is 0.05 eV.", "Up to 11 eV, the mean ε₂, smoothed by 0.1 eV, has peaks of 4.6 at 5.1 eV, 7.7 at 6.8 eV and 3.2 at 9.5 eV."]}, "run_times": {"this_property": ["HSE06 single point with band energies (28 atoms, 32 k-points, bands at 1 k-point): 37 s on 16 vCPUs (AMD EPYC).", "r²SCAN single point with independent-particle optics (28 atoms, 64 k-points, 225 bands, k·p interpolation between the k-points): 2.3 min on 4 vCPUs (AMD EPYC).", "r²SCAN single point with independent-particle optics (28 atoms, 64 k-points, 1 k-point for the optics, 58 empty bands): 53 s on 4 vCPUs (AMD EPYC).", "Together these used 23 vCPU-minutes."]}}